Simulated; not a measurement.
{"formula": "Li2NiRh2O6", "space_group": "C2/m", "property": "magnetic ground state among collinear orders", "method": {"name": "r²SCAN+U (U = 2.4 eV on Ni)", "program": "dft", "known_error": "On oxides and halides with a U in our tests, it told rightly whether a magnet has a net moment or is an antiferromagnet in 158 of 184, missed measured ordered moments by 0.3 μB on average, and gave an order to 10 of 11 that really have none. Its competing phases and elements may have used any of our builds. Put on one zero, their energies agreed within 0.13 meV per atom in nine of ten, but about one magnetic run in fifty ended in another state."}, "notes": ["The moments are spins alone, and a site's is that within a sphere whose radius is about 0.4 of its atom's shortest bond. That holds only a third to three quarters of a 4d or 5d ion's spin.", "A label such as O1 counts that element's sites, in the structure's order.", "The polarisation is averaged over about 0.1 eV."], "caution": "Some of these results are doubtful; see the notes after them.", "structure": {"cell": {"a": 5.179, "b": 8.845, "c": 5.07, "beta": 109.11}, "sites": [["Li", "4g", 0, 0.1666, 0], ["Ni", "2c", 0, 0, 0.5], ["Rh", "4h", 0, 0.339, 0.5], ["O", "4i", 0.2401, 0, 0.2763], ["O", "8j", 0.2321, 0.176, 0.7189]], "relaxed_in": "r²SCAN+U (U = 2.4 eV on Ni)", "starting_structure": "a calculated one from the Alexandria database"}, "values": {"magnetic_order": "ferrimagnetic", "kind_of_order_is_decided_in_this_method": false, "net_moment_μB_per_formula_unit": 0.0, "site_moments_μB": {"Ni": 1.41, "Rh": -0.44, "O1": -0.14}, "spin_polarisation_at_fermi_level_percent": 100, "whole_band_gap_of_the_insulating_spin_eV": 2.35, "list_of_orders": [{"order": "the ground state's order (spins opposed in none of the Rh–Rh pairs at 2.79 Å, all of the Ni–Rh pairs at 2.95 Å, all at 3.01 Å and all at 5.09 Å)", "energy_meV_per_magnetic_atom": -9.1}, {"order": "spins opposed in none of the Rh–Rh pairs at 2.79 Å, all of the Ni–Rh pairs at 2.95 Å, all at 3.01 Å and none at 5.09 Å", "energy_meV_per_magnetic_atom": -7.5}, {"order": "spins opposed in none of the Rh–Rh pairs at 2.79 Å, none of the Ni–Rh pairs at 2.95 Å, none at 3.01 Å and all at 5.09 Å", "energy_meV_per_magnetic_atom": -2.7}, {"order": "parallel spins", "energy_meV_per_magnetic_atom": 0}, {"order": "spins opposed in all of the Rh–Rh pairs at 2.79 Å, half of the Ni–Rh pairs at 2.95 Å, all at 3.01 Å and half at 5.09 Å (0.3 μB on Rh)", "energy_meV_per_magnetic_atom": 36}]}, "ground_state": {"method": "r²SCAN+U", "program": "dft", "energy_above_hull_meV_per_atom": 60}, "notes_on_the_results": {"notes": ["Another order lies about as low in the rougher runs, and the net moment is small, so the kind of order isn't decided.", "By their coarse meshes of k-points, the list's energies can be several meV off.", "Spins are parallel out to 2.85 Å, and opposed in all of the Ni–Rh pairs at 2.96 Å and in all at 3.00 Å.", "This is the lowest state found from 15 collinear starts. The list's distances and energies, per Ni or Rh atom, are from rougher runs with fewer k-points, on the structure relaxed from parallel spins. With the two compared states relaxed and with the full k-points, this state lies 28 meV per Ni or Rh atom below parallel spins. The list leaves out further states, from +9.9 up.", "This order ends lower than in the list, after a relaxation that shifts atoms by up to 0.09 Å.", "The electrons with a U may settle in several states, and this is the lowest that a search found in this cell.", "It is a half-metal, with its gap in the spin of the negative moments.", "The crystal comes out as a metal with its U, which suits insulators: a U favours moments, and an order of charges or orbitals that would open a gap can be missed.", "The ground state leaves out spin–orbit coupling, which is strong on Rh, and can change or remove the moments, and with them the order and any gap."]}}